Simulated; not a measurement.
{"formula": "NaAt", "space_group": "Fm-3m", "property": "refractive index and optical absorption", "method": {"name": "r²SCAN+rVV10 by independent particles, moved to HSE06's gap, without excitons, local fields, phonons or spin–orbit coupling", "program": "dft", "known_error": "In our tests on 54 crystals with direct gaps over 1.2 eV, it missed the refractive index measured below the gap by 3% on average, while Abbe numbers were about a quarter too high, and absorption near the edge was often only half the measured."}, "notes": ["The onsets rest on HSE06's gap, which is too narrow in such halides, and leave out excitons, which lower a real edge and so take back part of that error. In our tests on five, that gap lay from 1.5 eV under the measured edge of absorption to 0.3 above it.", "The remaining notes are on the crystal's structure and ground state.", "Nearly all the compounds of At from which the hull is built are copies of like elements' compounds, so a missing competing phase is likelier than usual.", "Spin–orbit coupling, left out unless a result names it, is strong in At. In our r²SCAN tests it raised four astatides' formation energies by 0.2 eV per At atom, lowered KAtF₄'s by as much, and narrowed the astatides' gaps by up to 0.9 eV.", "The gap in r²SCAN+rVV10 is typically 20 to 30% too narrow, by our tests.", "With spin–orbit coupling a gap in r²SCAN+rVV10 is usually too narrow, so it needn't be nearer the real one than the gap without."], "caution": "Some of these results are doubtful; see the notes after them.", "structure": {"cell": {"a": 6.586}, "sites": [["Na", "4a", 0, 0, 0], ["At", "4b", 0.5, 0.5, 0.5]], "relaxed_in": "r²SCAN+rVV10", "starting_structure": "a guess, made by putting other elements into another crystal's structure, with its cell estimated from like compounds, by learned potentials and a fit to DFT's volumes"}, "values": {"refractive_index_at_long_wavelengths": 1.98, "electronic_permittivity": 3.93, "refractive_index_at_589_nm": 2.06, "abbe_number": 17, "onset_of_direct_absorption_at_1_per_μm_eV": 3.43, "onset_above_band_gap_eV": 0.02, "onset_of_direct_absorption_at_10_per_μm_eV": 4.44, "direct_absorption_at_589_nm_per_μm": 0, "efficiency_of_an_ideal_solar_cell_0.5_μm_thick_by_direct_absorption_percent": 1.5}, "ground_state": {"method": "r²SCAN+rVV10", "program": "dft", "energy_above_hull_meV_per_atom": 0, "magnetic_order": "none"}, "notes_on_the_results": {"notes": ["Every transition is moved up by 0.23 eV, which makes the least direct gap 3.41 eV, as in HSE06. That is also its band gap.", "The transition across r²SCAN+rVV10's least direct gap, at Γ, is allowed: its Kane energy 2|p|²/m is 12.29 eV, as a mean over polarisations. That is summed over the 3 transitions within about 0.03 eV of the lowest.", "Up to 10 eV, the mean ε₂, smoothed by 0.1 eV, has peaks of 9.2 at 6.3 eV and 7.5 at 7.9 eV.", "Spin–orbit coupling, which is left out, narrows the least direct gap by 0.99 eV, and may move the onsets by as much. The Abbe number would be lower, with the edge so near to blue light. A solar cell's efficiency could be far from this one."]}, "run_times": {"this_property": ["HSE06 single point (2 atoms, 4×4×4 k-mesh): 3 s on 16 vCPUs (Intel Xeon).", "r²SCAN+rVV10 single point with independent-particle optics, 2 runs (2 atoms, 6×6×6 k-mesh): 8 s (1 k-point for the optics, 6 empty bands) and 10 s (13 empty bands, k·p interpolation between the k-points) on 4 vCPUs (Intel Xeon).", "Together these used 2.0 vCPU-minutes."]}}